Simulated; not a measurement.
{"formula": "Rb3Al2H9", "space_group": "P6_3/mmc", "property": "band gap under pressure", "method": {"name": "r²SCAN, from cells of slightly less and more volume with the shape and atoms relaxed, at 0 K", "program": "dft", "known_error": "In our tests of r²SCAN on nine mostly stiff crystals without moments, the gap's dE/d ln V was on average 1.0 eV from the measured one and its dE/dP 7 meV per GPa, though a soft crystal's error per GPa can be many times that."}, "notes": ["The remaining notes are on the crystal's structure and ground state.", "The gap in r²SCAN is typically 20 to 30% too narrow, by our tests."], "structure": {"cell": {"a": 5.937, "c": 14.445}, "sites": [["Rb", "2b", 0, 0, 0.25], ["Rb", "4f", "1/3", "2/3", 0.0797], ["Al", "4f", "1/3", "2/3", 0.6606], ["H", "6h", 0.5376, 0.0752, 0.25], ["H", "12k", 0.1907, 0.3814, 0.6039]], "relaxed_in": "r²SCAN", "starting_structure": "a calculated one from the Alexandria database"}, "values": {"gap_slope_with_pressure_meV_per_GPa": 100, "gap_slope_with_log_volume_eV": -1.73, "least_direct_gap_slope_with_log_volume_eV": -2.13, "hydrostatic_bulk_modulus_GPa": 17.2}, "ground_state": {"method": "r²SCAN", "program": "dft", "energy_above_hull_meV_per_atom": 0, "band_gap_eV": 3.65, "magnetic_order": "none"}, "notes_on_the_results": {"notes": ["With 2% less and more volume (steps of 0.02 in ln V), and the shape and atoms relaxed, the pressure changes by +0.36 and −0.33 GPa, which is a bulk modulus of 17.2 GPa. Each 1% of volume changes a by 0.32% and c by 0.35%.", "The r²SCAN gap changes by +35 meV when squeezed and by −35 meV when stretched, so dE/d ln V is −1.73 eV and dE/dP is 100.4 meV per GPa.", "The least direct gap changes by +43 meV when squeezed and by −43 meV when stretched, so its dE/d ln V is −2.13 eV and its dE/dP is 123.8 meV per GPa."]}, "run_times": {"this_property": ["r²SCAN relaxation in a fixed cell, 5 runs (28 atoms, 147 k-points): from 8 s (2 steps) to 31 s (5 steps) on 16 vCPUs (Intel Xeon), summing to 87 s.", "r²SCAN single point with band energies, 3 runs (28 atoms, 32 k-points, bands at 22 k-points): 6 to 9 s each on 16 vCPUs (Intel Xeon), summing to 22 s.", "Together these used 29 vCPU-minutes."]}}